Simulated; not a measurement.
{"formula": "(NH4)2TeBr6", "space_group": "Fm-3m", "property": "spin–orbit splittings at the band edges", "method": {"name": "r²SCAN with spin–orbit coupling", "program": "dft", "known_error": "In our tests on 11 semiconductors with no atom heavier than tellurium, r²SCAN's split-off energies were typically 5% under the measured ones (in Carrier and Wei, arXiv:cond-mat/0403409), while its gaps are usually too narrow, and its spin splittings have had only one test against measurement (Sakano et al., arXiv:1205.3005)."}, "notes": ["The bands, and so the gap, were made self-consistent with spin–orbit coupling, with no atom moved.", "The crystal has an inversion, which with time reversal keeps every level twofold, so no band's spins are split.", "Coordinates of k are in the reciprocal axes of the conventional cell."], "caution": "The crystal's structure or ground state is in some doubt; see the notes after the results.", "structure": {"cell": {"a": 10.635}, "sites": [["N", "8c", 0.25, 0.25, 0.25], ["H", "32f", 0.3057, 0.3057, 0.3057], ["Te", "4a", 0, 0, 0], ["Br", "24e", 0.2543, 0, 0]], "relaxed_in": "r²SCAN+rVV10", "starting_structure": "a calculated one from the Open Quantum Materials Database"}, "values": {"r²SCAN_gap_without_the_coupling_eV": 1.96, "r²SCAN_gap_with_the_coupling_eV": 1.88, "valence_top_at": "near k = (1, 0.17, 0)", "conduction_bottom_at": "L", "valence_spin_splitting_meV": 0, "valence_spin_splitting_coefficient_α_eV_Å": 0, "conduction_spin_splitting_meV": 0, "conduction_spin_splitting_coefficient_α_eV_Å": 0}, "ground_state": {"method": "r²SCAN+rVV10", "program": "dft", "energy_above_hull_meV_per_atom": 0, "magnetic_order": "none"}, "notes_on_the_results": {"notes": ["Without the coupling, neither edge is a threefold level that lies clear of the other bands, so no split-off energy is given.", "The remaining notes are on the crystal's structure and ground state.", "In our tests on crystals of molecules, so narrow a gap in r²SCAN+rVV10 was typically 25 to 40% narrower than HSE06's, which may itself be too narrow."]}, "run_times": {"this_property": ["r²SCAN single point, 2 runs (17 atoms): 5 s (3×3×3 k-mesh) and 6 s (5×5×5 k-mesh) on 4 vCPUs (AMD EPYC).", "r²SCAN single point with band energies, 2 runs (17 atoms, 3×3×3 k-mesh): 9 s (bands at 13 k-points) and 10 s (bands at 22 k-points) on 4 vCPUs (AMD EPYC).", "r²SCAN+SOC single point with band energies (17 atoms, 3×3×3 k-mesh, with a search for the band edges over many further k-points): 9 s on 16 vCPUs (AMD EPYC).", "Together these used 4.4 vCPU-minutes."]}}